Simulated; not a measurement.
{"property": "the equilibrium shape of a monolayer island, and the repulsion between steps, from series of vicinal faces", "crystal": "bcc Mo", "terrace": "(110)", "series": ["Steps on Mo(110), by the step's direction"], "method": "Plane-wave PAW DFT in VASP 6.6.1, in r²SCAN+rVV10, PBEsol, RPBE and LDA, with the dataset Mo_pv (made for PBE), a cutoff of 400 eV and 0.3 eV of first-order Methfessel–Paxton smearing, from which the energies are extrapolated to none. In rVV10, b is 11.95. PBEsol relaxed the atoms, keeping their symmetry, until no force passed 0.010 eV/Å, with rough real-space projectors and 12 to 45 k-points in the whole zone. Each method's energy is a single point on that structure, stretched to the method's own bulk lattice, on 64 to 253 k-points in PBEsol and as dense a mesh in the others. Each slab's energy includes a small correction for the truncation of its Ewald sum. The runs have no spin. There is no spin–orbit, zero-point or thermal term. No reconstruction was tried, though some real faces and edges have one. The slabs are about 18 Å thick.", "definitions": "A step's energy is that of a vicinal face, which is a regular staircase of steps one layer high, less that of its terraces, from flat slabs, for each length of step. Where an edge can end in several ways the lowest counts. Elastic and dipolar forces between steps add a strength over the squared width to the lone step's energy. The fit takes that form. Its ± adds in quadrature its standard error, from few points, and its change when the terraces' energy comes from the two flat slabs of the nearest thicknesses in place of a line through all. It leaves out other errors that the points share. These terraces are narrow, and electronic interactions, which can have either sign, may outweigh that term, so a strength isn't resolved if it's within about three errors of zero, or if the energies change little more with the width than in the numerical checks. The ratios and the shape use each step's widest terraces, and not the fit. The shape is Wulff's construction for a large island one layer high at 0 K, from these directions alone. At real temperatures kinks round its corners.", "known_errors": "This method missed our check against eight ratios of step energies from measured island shapes, which are at finite temperature. r²SCAN+rVV10's median error was 14% (PBEsol 12%, LDA 10%, RPBE 21%), against our mark of 5%, and 15% for guessing that all steps are alike. It was within 7% on Cu(111), Cu(100), Al(111) and Pb(111), and 22% high on Pt(111). Those figures are for Al's first slabs, which were 18 Å thick. At 24 Å, with a denser k-mesh and wider smearing, r²SCAN+rVV10's ratio for Al(111) goes from 3% low to 7% low, which puts the wrong step lowest. In PBEsol tests, steps' energies on Cu(111), Cu(100), Ru(0001), Mo(110) and Ir(111) stayed within ±1.5% in slabs 16 to 24 Å thick. Al's were up to 17% higher at 18 Å than at 24 Å with a denser k-mesh and wider smearing. From 24 to 36 Å, four of Al's then stayed within ±3%. One on Ir(110) varied by ±9% from 18 to 30 Å, one on Pb(100) by ±10% from 18 to 24 Å, and one on Pb(111) by ±13% from 18 to 36 Å. On wide terraces of Cu and Ag, a k-mesh 1.7 times as dense each way moved them by 1 to 3%. So a ratio within about 5% of one isn't resolved.", "steps": {"the step along [1-11]": {"vicinal_faces": ["(3 2 -1)", "(4 3 -1)", "(5 4 -1)", "(6 5 -1)"], "terraces'_widths_in_PBEsol_ang": [6.4, 8.9, 11.5, 14.0], "energies_meV_per_ang": {"r²SCAN+rVV10": [175.6, 174.5, 178.1, 178.8], "PBEsol": [167.3, 166.2, 168.5, 167.9], "RPBE": [139.7, 140.1, 141.7, 142.0], "LDA": [170.0, 168.3, 170.3, 167.9]}, "each_one's_largest_change_in_PBEsol_on_a_thinner_slab_or_a_coarser_k_mesh_meV_per_ang": [7.3, 6.7, 6.2, 5.2], "fitted_lone_step's_energy_meV_per_ang": {"r²SCAN+rVV10": "178.8 ± 3.8", "PBEsol": "168.1 ± 1.1", "RPBE": "142.3 ± 1.6", "LDA": "168.3 ± 1.3"}, "fitted_strength_of_repulsion_meV_ang": {"r²SCAN+rVV10": "-165 ± 145", "PBEsol": "-49 ± 74", "RPBE": "-123 ± 53", "LDA": "64 ± 88"}, "sides_that_symmetry_makes_alike": 4, "share_of_the_island's_outline_percent": {"r²SCAN+rVV10": 73, "PBEsol": 73, "RPBE": 75, "LDA": 76}}, "the step along [001]": {"vicinal_faces": ["(310)", "(210)", "(320)", "(750)"], "terraces'_widths_in_PBEsol_ang": [4.4, 6.6, 11.1, 13.3], "energies_meV_per_ang": {"r²SCAN+rVV10": [218.8, 232.6, 232.6, 232.0], "PBEsol": [207.3, 220.6, 217.6, 216.0], "RPBE": [177.4, 189.8, 189.5, 188.2], "LDA": [213.0, 225.0, 221.1, 219.7]}, "each_one's_largest_change_in_PBEsol_on_a_thinner_slab_or_a_coarser_k_mesh_meV_per_ang": [6.1, 3.6, 1.6, 2.1], "fitted_lone_step's_energy_meV_per_ang": {"r²SCAN+rVV10": "235.6 ± 3.9", "PBEsol": "220.0 ± 3.6", "RPBE": "191.8 ± 2.9", "LDA": "223.2 ± 3.6"}, "fitted_strength_of_repulsion_meV_ang": {"r²SCAN+rVV10": "-304 ± 98", "PBEsol": "-209 ± 126", "RPBE": "-261 ± 94", "LDA": "-159 ± 124"}, "sides_that_symmetry_makes_alike": 2, "share_of_the_island's_outline_percent": {"r²SCAN+rVV10": 17, "PBEsol": 17, "RPBE": 15, "LDA": 16}}, "the step along [1-10]": {"vicinal_faces": ["(3 3 -2)", "(5 5 -2)", "(7 7 -2)", "(9 9 -2)"], "terraces'_widths_in_PBEsol_ang": [4.7, 7.8, 10.9, 14.1], "energies_meV_per_ang": {"r²SCAN+rVV10": [179.3, 184.6, 197.5, 195.2], "PBEsol": [173.8, 178.9, 190.3, 184.8], "RPBE": [142.8, 148.0, 159.8, 155.3], "LDA": [177.2, 182.9, 193.1, 187.0]}, "each_one's_largest_change_in_PBEsol_on_a_thinner_slab_or_a_coarser_k_mesh_meV_per_ang": [1.9, 2.6, 7.0, 5.4], "fitted_lone_step's_energy_meV_per_ang": {"r²SCAN+rVV10": "197.0 ± 4.9", "PBEsol": "188.2 ± 3.5", "RPBE": "158.2 ± 3.8", "LDA": "190.9 ± 3.4"}, "fitted_strength_of_repulsion_meV_ang": {"r²SCAN+rVV10": "-422 ± 165", "PBEsol": "-332 ± 143", "RPBE": "-367 ± 149", "LDA": "-308 ± 135"}, "sides_that_symmetry_makes_alike": 2, "share_of_the_island's_outline_percent": {"r²SCAN+rVV10": 10, "PBEsol": 9, "RPBE": 10, "LDA": 8}}}, "lowest_step": {"r²SCAN+rVV10": "the step along [1-11]", "PBEsol": "the step along [1-11]", "RPBE": "the step along [1-11]", "LDA": "the step along [1-11]"}, "ratios_of_energies_to_that_of_the step along [1-11]": {"the step along [001]": {"r²SCAN+rVV10": 1.3, "PBEsol": 1.29, "RPBE": 1.33, "LDA": 1.31}, "the step along [1-10]": {"r²SCAN+rVV10": 1.09, "PBEsol": 1.1, "RPBE": 1.09, "LDA": 1.11}}, "island's_greatest_width_divided_by_its_least": {"r²SCAN+rVV10": 1.33, "PBEsol": 1.32, "RPBE": 1.36, "LDA": 1.34}, "bulk_lattices_ang": {"r²SCAN+rVV10": {"a": 3.149}, "PBEsol": {"a": 3.128}, "RPBE": {"a": 3.174}, "LDA": {"a": 3.113}}, "run_times": ["r²SCAN+rVV10 fit of a bulk lattice, in VASP (1 atoms): 108 s on 16 vCPUs (AMD EPYC).", "PBEsol fit of a bulk lattice, in VASP (1 atoms): 34 s on 16 vCPUs (AMD EPYC).", "RPBE fit of a bulk lattice, in VASP (1 atoms): 27 s on 16 vCPUs (Intel Xeon).", "LDA fit of a bulk lattice, in VASP (1 atoms): 26 s on 16 vCPUs (Intel Xeon).", "PBEsol relaxation of a slab, in VASP, 22 runs (4 to 29 atoms): 90 to 2,325 s each on 16 vCPUs (AMD EPYC, Intel Xeon).", "r²SCAN+rVV10 single point of a slab, in VASP, 22 runs (4 to 29 atoms): 275 to 3,508 s each on 16 vCPUs (AMD EPYC, Intel Xeon).", "PBEsol single point of a slab, in VASP, 27 runs (4 to 29 atoms): 87 to 1,439 s each on 16 vCPUs (AMD EPYC, Intel Xeon).", "RPBE single point of a slab, in VASP, 14 runs (4 to 28 atoms): 123 to 2,354 s each on 16 vCPUs (AMD EPYC, Intel Xeon).", "LDA single point of a slab, in VASP, 14 runs (4 to 28 atoms): 108 to 2,519 s each on 16 vCPUs (AMD EPYC, Intel Xeon).", "PBEsol relaxation of a slab, in VASP, 11 runs (32 to 73 atoms): 394 to 2,825 s each on 32 vCPUs (AMD EPYC).", "r²SCAN+rVV10 single point of a slab, in VASP, 11 runs (32 to 73 atoms): 854 to 9,694 s each on 32 vCPUs (AMD EPYC, Intel Xeon).", "PBEsol single point of a slab, in VASP, 18 runs (32 to 73 atoms): 790 to 19,342 s each on 32 vCPUs (AMD EPYC).", "RPBE single point of a slab, in VASP, 7 runs (37 to 73 atoms): 1,319 to 10,320 s each on 32 vCPUs (AMD EPYC, Intel Xeon).", "LDA single point of a slab, in VASP, 7 runs (37 to 73 atoms): 1,319 to 5,919 s each on 32 vCPUs (AMD EPYC)."]}